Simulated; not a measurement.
{"title": "On LaCl₃(10-10), Hhfac hands one hfac to one La atom, and leaves with one of the surface's halogen atoms", "sort": "barrier of a ligand exchange", "process": "A model of a step in thermal atomic layer etching. Materials and reagents are varied systematically, so this pair needn't be a known or workable etch.", "equation": "Cl* + Hhfac → hfac* + HCl", "notation": "A star marks what is bound to the surface. Each gas is the one written molecule, though some would condense or form dimers, as those of Al and Ga do strongly. hfac is hexafluoroacetylacetonate.", "surface": "LaCl₃(10-10). The reacting atom is one of the top La atoms, chosen for its low coordination. It starts with 8 Cl as neighbours, of which no Cl is terminal. Only paths that hand the ligand to that atom were searched.", "series": [{"series": "On chlorides, heavier halides and chlorinated surfaces, Hhfac hands one hfac to a metal atom, and leaves with one of the surface's halogen atoms", "what_changes": "the surface", "here": "LaCl₃(10-10)"}, {"series": "On LaCl₃(10-10), HL hands one L to one La atom, and leaves with one of the surface's halogen atoms", "what_changes": "the ligand L", "here": "hfac"}], "method": {"slab": "The slab was cut from the crystal, at r²SCAN+rVV10's lattice, as a stoichiometric and nonpolar one whose ending the learned potential PET-MAD chose. Both its sides were relaxed in r²SCAN+rVV10 before its lowest atoms were held. For this record DFT relaxed all but the 24 held atoms of the slab's 96 (La₂₄Cl₇₂), in a periodic cell of 14.92 by 15.09 Å at 60° (1.96 nm²) that is 30 Å high.", "dft": "Plane-wave PAW DFT, with a cutoff of 570 eV (around which the plane waves fade out), the Γ point alone, Gaussian smearing of 0.02 eV and a dipole correction. Each gas is one molecule in a box, at the same cutoff. Structures were converged on r²SCAN+rVV10's own forces, to 0.03 eV/Å unless a doubt says otherwise, by our optimiser, in which a learned potential only chooses the next point. Each energy is then a single point with a search for lower electronic states, magnetic ones included. The values in HSE06-D3(BJ), rev-vdW-DF2, RPBE and ωB97M-V are such single points on r²SCAN+rVV10's structures, and not those methods' own minima or saddles. RPBE has no dispersion term, so can put a state that dispersion binds, as it does a large adsorbed molecule, far too high.", "search": "Paths were searched with the potential PET-MAD (PET-MAD-S 1.6, learned from r²SCAN without spin), with D3(BJ) added. From 32 choices of reacting atoms it relaxed 217 poses with the bonds half made, tried to climb from 38 of them to saddles, and drove the bonds from 20 other starts, and found 4 paths, repeats included. 3 of the lowest paths were then tried in DFT. The record gives one that runs downhill from the gas if there is one, and otherwise the lowest, preferring those without side reactions. Each saddle has a negative curvature in DFT, and was followed down on both sides. A lower path, or another reaction altogether, may exist. Any barrier between the gas and the path's start wasn't searched for in DFT. Where a path's products lie above its saddle, it was ranked mostly by their energy in the potential. The potential also searched for deeper bound states, from about 30 starts in which the ligand had already passed. In r²SCAN+rVV10, none had a rise to the products over 0.1 eV above the path's largest.", "zero_point_terms": "They are harmonic, from the vibrations of 18 atoms at and around the reacting bonds, with all the others held.", "warnings": "The optimiser's points go through the program's interface for dynamics, which can warn of a trajectory's energy whenever the search jumps to an unrelated structure. A real change of electronic state at a given structure shows against its single point, and is then listed as a doubt."}, "known_errors": ["This sort missed our check against the temperatures at which chlorosilanes begin to exchange Cl for F on fluoride powders, which tests only an order. Over 14 cases, the path's highest point over the free reagent in r²SCAN+rVV10 put 16 of 22 like pairs (73%) in the measured order, where the mark was 75% and chance gives 50%. No other reagent or sort of surface was tested. Si(CH₃)₄, which doesn't react, lay above SiCl₄ on 5 of the 5 fluorides that have both values, where the mark was 5 of 6. No single step's measured barrier was found.", "A search with twice the effort and another seed led DFT to a highest saddle or a product over 0.1 eV lower in 8 of 28 repeated cases (by up to 1.19 eV), and to another sort of outcome in 3. On bare oxides alone, it found a lower one in 4 of 7. A finer k-mesh changed 14 cases' energies by 0.003 eV on average (0.4% of their mean size), and by at most 0.01.", "Molecules and crystals passed our check of the changes between like cases, against measured or tabulated enthalpies, which include the vibrations that these energies lack. r²SCAN+rVV10's mean errors, with their shares of the enthalpies' mean size, were 0.17 eV (5%) for 19 sublimations of halides, 0.10 eV (9%) for 13 gaseous dimers and adducts, 0.31 eV (33%) for 9 gas reactions that each exchange two to four F for Cl (half of it from InF₃ alone) and 0.33 eV (35%) for 4 reactions that form gaseous acetylacetonates. In the first two groups its values mostly lie above the enthalpies. On r²SCAN+rVV10's structures the four shares were 4, 8, 50 and 52% in HSE06-D3(BJ); 11, 10, 39 and 46% in rev-vdW-DF2; 43, 42, 41 and 53% in RPBE; 4, 5, 35 and 24% in ωB97M-V.", "Energies are electronic ones, extrapolated to no smearing, with no zero-point, thermal or entropy terms and no spin–orbit coupling. They hold for this slab and coverage, and the slab's size wasn't varied for this case."], "reacting_bonds": {"site_and_mechanism": "H goes to a bridging Cl of the same La atom", "bonds_to_form": ["O98–La22", "H97–Cl89"], "bonds_to_break": ["H97–O110"], "bonds_free_to_break_or_stay": ["Cl89–La22"]}, "outcome": "One saddle was found on the path. The step's largest rise is from the path's start to the products apart.", "values": [{"quantity": "barrier", "definition": "The energy of the saddle less that of the path's start.", "eV": {"r²SCAN+rVV10": 0.62, "HSE06-D3(BJ)": 0.61, "rev-vdW-DF2": 0.53, "RPBE": 0.44, "ωB97M-V": 0.71}, "agreement": "The slab's 4 methods with dispersion span 0.18 eV, or 29% of r²SCAN+rVV10's value.", "zero_point_term_to_add_eV": {"r²SCAN+rVV10": -0.11}}, {"quantity": "saddle's energy from the gas", "definition": "The energy of the saddle less that of the reactants apart. It's negative where the saddle lies below the gas's level.", "eV": {"r²SCAN+rVV10": -0.35, "HSE06-D3(BJ)": -0.3, "rev-vdW-DF2": -0.27, "RPBE": 0.7, "ωB97M-V": -0.37}, "agreement": "The slab's 4 methods with dispersion agree on the sign, and span 0.10 eV, or 29% of r²SCAN+rVV10's value. RPBE, without dispersion, has the opposite sign to r²SCAN+rVV10.", "zero_point_term_to_add_eV": {"r²SCAN+rVV10": -0.09}}, {"quantity": "reverse barrier", "definition": "The energy of the saddle less that of the path's end.", "eV": {"r²SCAN+rVV10": 0.08, "HSE06-D3(BJ)": 0.12, "rev-vdW-DF2": 0.09, "RPBE": 0.29, "ωB97M-V": 0.09}, "agreement": "The slab's 4 methods with dispersion span 0.04 eV.", "zero_point_term_to_add_eV": {"r²SCAN+rVV10": 0.02}}, {"quantity": "largest rise", "definition": "Each method's own largest rise from one state to a later one, between the reactants and the products, among the states that it calculated. In r²SCAN+rVV10 it's from the path's start to the products apart.", "eV": {"r²SCAN+rVV10": 0.78, "HSE06-D3(BJ)": 0.77, "rev-vdW-DF2": 0.67, "RPBE": 0.7, "ωB97M-V": 0.86}, "agreement": "The slab's 4 methods with dispersion span 0.19 eV, or 24% of r²SCAN+rVV10's value.", "zero_point_term_to_add_eV": {"r²SCAN+rVV10": -0.16}}, {"quantity": "adsorption energy", "definition": "The energy of the path's start less that of the reactants apart. It's negative where the gas binds, before it reacts. Only places near the reacting sites were searched.", "eV": {"r²SCAN+rVV10": -0.98, "HSE06-D3(BJ)": -0.9, "rev-vdW-DF2": -0.8, "RPBE": 0.26, "ωB97M-V": -1.08}, "agreement": "The slab's 4 methods with dispersion agree on the sign, and span 0.28 eV, or 29% of r²SCAN+rVV10's value. RPBE, without dispersion, has the opposite sign to r²SCAN+rVV10.", "zero_point_term_to_add_eV": {"r²SCAN+rVV10": 0.03}}, {"quantity": "reaction energy", "definition": "The energy of the products apart less that of the reactants apart. It's negative where the step releases energy. The surface after was relaxed from this path's end, and may not be in its lowest form.", "eV": {"r²SCAN+rVV10": -0.2, "HSE06-D3(BJ)": -0.13, "rev-vdW-DF2": -0.13, "RPBE": 0.35, "ωB97M-V": -0.21}, "agreement": "The slab's 4 methods with dispersion agree on the sign, and span 0.08 eV, or 40% of r²SCAN+rVV10's value. RPBE, without dispersion, has the opposite sign to r²SCAN+rVV10.", "zero_point_term_to_add_eV": {"r²SCAN+rVV10": -0.13}}, {"quantity": "reaction energy before anything leaves", "definition": "The energy of the path's end less that of the reactants apart.", "eV": {"r²SCAN+rVV10": -0.44, "HSE06-D3(BJ)": -0.42, "rev-vdW-DF2": -0.36, "RPBE": 0.42, "ωB97M-V": -0.46}, "agreement": "The slab's 4 methods with dispersion agree on the sign, and span 0.10 eV, or 23% of r²SCAN+rVV10's value. RPBE, without dispersion, has the opposite sign to r²SCAN+rVV10.", "zero_point_term_to_add_eV": {"r²SCAN+rVV10": -0.1}}, {"quantity": "desorption energy of what leaves", "definition": "The energy of the products apart less that of the path's end. It includes the surface's relaxation afterwards, and no barrier to it was searched for.", "eV": {"r²SCAN+rVV10": 0.24, "HSE06-D3(BJ)": 0.29, "rev-vdW-DF2": 0.23, "RPBE": -0.07, "ωB97M-V": 0.25}, "agreement": "The slab's 4 methods with dispersion agree on the sign, and span 0.06 eV, or 25% of r²SCAN+rVV10's value. RPBE, without dispersion, has the opposite sign to r²SCAN+rVV10.", "zero_point_term_to_add_eV": {"r²SCAN+rVV10": -0.03}}], "rate_constants": {"about": "log₁₀ of rates in s⁻¹ over one saddle at one site, by harmonic transition-state theory. Each takes its method's energies, and r²SCAN+rVV10's quantum vibrations of the atoms that the zero-point terms cover, with those under 50 cm⁻¹ raised to that. The spread is that of the methods with dispersion. It isn't the whole error, since tunnelling, other paths, anharmonic motion and the other atoms' entropy are left out. None is given where a barrier is too low for the theory, or from a molecule that the method binds by under 3kT. They haven't been checked against measurements, and aren't rates of growth or etching.", "tables": [{"of": "From the gas over the saddle. It's for a free site and an ideal gas at 1 Torr, and holds while adsorbed molecules mostly desorb again. None is given where they would mostly fill the site. The products lie above this saddle, so the whole step can be far slower.", "rates": [{"celsius": 150, "log10_per_second": {"r²SCAN+rVV10": 4.3, "HSE06-D3(BJ)": 3.7, "rev-vdW-DF2": 3.3, "RPBE": -8.2, "ωB97M-V": 4.5}, "spread_in_decades": 1.2}, {"celsius": 250, "log10_per_second": {"r²SCAN+rVV10": 3.5, "HSE06-D3(BJ)": 3.0, "rev-vdW-DF2": 2.7, "RPBE": -6.6, "ωB97M-V": 3.6}, "spread_in_decades": 0.9}, {"celsius": 350, "log10_per_second": {"r²SCAN+rVV10": 3.0, "HSE06-D3(BJ)": 2.6, "rev-vdW-DF2": 2.3, "RPBE": -5.5, "ωB97M-V": 3.1}, "spread_in_decades": 0.8}]}, {"of": "From the path's start over the saddle. The molecule can desorb instead, so this doesn't rank gases by how readily they react. The products lie above this saddle, so the whole step can be far slower.", "rates": [{"celsius": 150, "log10_per_second": {"r²SCAN+rVV10": 6.6, "HSE06-D3(BJ)": 6.8, "rev-vdW-DF2": 7.7, "RPBE": null, "ωB97M-V": 5.6}, "spread_in_decades": 2.1}, {"celsius": 250, "log10_per_second": {"r²SCAN+rVV10": 7.8, "HSE06-D3(BJ)": 8.0, "rev-vdW-DF2": 8.7, "RPBE": null, "ωB97M-V": 7.0}, "spread_in_decades": 1.7}, {"celsius": 350, "log10_per_second": {"r²SCAN+rVV10": 8.7, "HSE06-D3(BJ)": 8.8, "rev-vdW-DF2": 9.4, "RPBE": null, "ωB97M-V": 8.0}, "spread_in_decades": 1.4}]}, {"of": "Backwards from the path's end over the saddle. The molecule can desorb instead, so this doesn't rank gases by how readily they react.", "rates": [{"celsius": 150, "log10_per_second": {"r²SCAN+rVV10": 10.4, "HSE06-D3(BJ)": 10.0, "rev-vdW-DF2": 10.3, "RPBE": null, "ωB97M-V": 10.3}, "spread_in_decades": 0.4}, {"celsius": 250, "log10_per_second": {"r²SCAN+rVV10": 10.6, "HSE06-D3(BJ)": 10.2, "rev-vdW-DF2": 10.5, "RPBE": null, "ωB97M-V": 10.5}, "spread_in_decades": 0.4}, {"celsius": 350, "log10_per_second": {"r²SCAN+rVV10": 10.7, "HSE06-D3(BJ)": 10.4, "rev-vdW-DF2": 10.6, "RPBE": null, "ωB97M-V": 10.6}, "spread_in_decades": 0.3}]}]}, "notes": ["Where two minima follow each other on the path, the saddle between them wasn't located. They can differ in conformation or in bonding."], "states": {"about": "All of these are r²SCAN+rVV10's, unless a key names another method. An atom's number is its place in the cell, and a bonded neighbour is any atom within about 1.3 times the sum of the covalent radii, which at a saddle can be a mere contact. Energies count from the surface before the step, with any arriving gas far away. An imaginary wavenumber is from DFT's curvature along a direction that the optimiser's model gave, so its size is a lower limit. Stiff vibrations are the harmonic ones above 1300 cm⁻¹, of the atoms around the reacting bonds alone. A slab's gap and edges are those of the whole thin slab at its k-points, surface states and underside included, so they aren't the material's own. Where a molecule has no bound empty level, its LUMO is a state of its box. The dipole is the whole cell's, and is positive where its positive end is on top.", "in_order": [{"state": "the surface before the step", "is": "a minimum", "lengths_Å": {"Cl89–La22": 2.87}, "bonded_neighbours_Å": {"La22": "8 Cl at 2.87 to 3.01", "Cl89": "La20 2.87, La22 2.87"}, "bader_charges_e": {"La22": 2.14, "Cl89": -0.71}, "gap_eV": {"r²SCAN+rVV10": 4.34, "HSE06-D3(BJ)": 5.71}, "band_edges_from_the_vacuum_eV": {"r²SCAN+rVV10": {"highest_filled": -8.01, "lowest_empty": -3.66}, "HSE06-D3(BJ)": {"highest_filled": -8.57, "lowest_empty": -2.85}}, "dipole_e_Å": 0.01}, {"state": "the arriving gas", "is": "a molecule of C₅H₂O₂F₆", "lengths_Å": {"H97–O110": 1.01}, "stiff_vibrations_per_cm": [1330, 1401, 1477, 1655, 1692, 2896, 3244], "bonded_neighbours_Å": {"H97": "O110 1.01", "O98": "C99 1.23", "O110": "H97 1.01, C105 1.31"}, "bader_charges_e": {"H97": 0.65, "O98": -1.15, "O110": -1.16}, "homo_lumo_gap_eV": {"r²SCAN+rVV10": 3.76, "HSE06-D3(BJ)": 4.67}}, {"state": "the path's start", "is": "a minimum", "energy_eV": -0.98, "lengths_Å": {"O98–La22": 2.56, "H97–Cl89": 2.22, "H97–O110": 0.99, "Cl89–La22": 2.94}, "stiff_vibrations_per_cm": [1363, 1480, 1610, 1686, 3219, 3363], "bonded_neighbours_Å": {"La22": "O98 2.56, 8 Cl at 2.88 to 3.05", "Cl89": "La20 2.89, La22 2.94", "H97": "O110 0.99", "O98": "C99 1.24, La22 2.56", "O110": "H97 0.99, C105 1.30"}, "bader_charges_e": {"La22": 2.18, "Cl89": -0.71, "H97": 0.64, "O98": -1.23, "O110": -1.18, "sum over the atoms from the gas": -0.03}, "gap_eV": {"r²SCAN+rVV10": 3.25, "HSE06-D3(BJ)": 4.18}, "dipole_e_Å": 0.28}, {"state": "the saddle", "is": "a saddle", "energy_eV": -0.35, "lengths_Å": {"O98–La22": 2.36, "H97–Cl89": 1.3, "H97–O110": 1.77, "Cl89–La22": 3.81}, "angles_deg": {"Cl89–La22–O98": 56, "O110–H97–Cl89": 171, "La22–Cl89–H97": 80}, "imaginary_wavenumber_per_cm": 24, "stiff_vibrations_per_cm": [1323, 1479, 1581, 1661, 2607, 3238], "bonded_neighbours_Å": {"La22": "O98 2.36, Cl85 2.87, Cl57 2.92, Cl77 2.92, Cl56 2.95, Cl65 2.95, Cl75 2.95, Cl76 3.13", "Cl89": "H97 1.30", "H97": "Cl89 1.30", "O98": "C99 1.25, La22 2.36", "O110": "C105 1.27, La20 2.45"}, "bader_charges_e": {"La22": 2.18, "Cl89": -0.38, "H97": 0.36, "O98": -1.24, "O110": -1.25}, "gap_eV": {"r²SCAN+rVV10": 3.3, "HSE06-D3(BJ)": 4.15}, "dipole_e_Å": 0.16, "other_bonds_since_the_reactants": "La20–O110 formed, and La20–Cl89 parted"}, {"state": "intermediate 1", "is": "a minimum", "energy_eV": -0.42, "lengths_Å": {"O98–La22": 2.35, "H97–Cl89": 1.29, "H97–O110": 2.08, "Cl89–La22": 5.02}, "other_bonds_since_the_reactants": "La20–O110 formed, and La20–Cl89 parted"}, {"state": "the path's end", "is": "a minimum", "energy_eV": -0.44, "lengths_Å": {"O98–La22": 2.33, "H97–Cl89": 1.29, "H97–O110": 4.1, "Cl89–La22": 4.9}, "stiff_vibrations_per_cm": [1329, 1491, 1589, 1661, 2866, 3247], "bonded_neighbours_Å": {"La22": "O98 2.33, Cl57 2.90, Cl85 2.91, Cl77 2.92, Cl65 2.93, Cl56 2.94, Cl75 2.97, Cl76 3.05", "Cl89": "H97 1.29", "H97": "Cl89 1.29", "O98": "C99 1.26, La22 2.33", "O110": "C105 1.26, La20 2.34"}, "bader_charges_e": {"La22": 2.18, "Cl89": -0.32, "H97": 0.31, "O98": -1.24, "O110": -1.24}, "gap_eV": {"r²SCAN+rVV10": 3.31, "HSE06-D3(BJ)": 4.14}, "dipole_e_Å": 0.03, "other_bonds_since_the_reactants": "La20–O110 formed, and La20–Cl89 parted"}, {"state": "the surface after the step", "is": "a minimum", "lengths_Å": {"O98–La22": 2.35}, "stiff_vibrations_per_cm": [1327, 1495, 1586, 1662, 3248], "bonded_neighbours_Å": {"La22": "O98 2.35, Cl85 2.90, Cl77 2.90, Cl57 2.91, Cl56 2.94, Cl65 2.94, Cl75 2.97, Cl76 3.06", "O98": "C99 1.26, La22 2.35", "O110": "C105 1.26, La20 2.35"}, "bader_charges_e": {"La22": 2.18, "O98": -1.24, "O110": -1.24}, "gap_eV": {"r²SCAN+rVV10": 3.33, "HSE06-D3(BJ)": 4.17}, "band_edges_from_the_vacuum_eV": {"r²SCAN+rVV10": {"highest_filled": -7.68, "lowest_empty": -4.34}, "HSE06-D3(BJ)": {"highest_filled": -8.14, "lowest_empty": -3.97}}, "dipole_e_Å": 0.16, "other_bonds_since_the_reactants": "La20–O110 formed"}, {"state": "the leaving gas", "is": "a molecule of HCl", "lengths_Å": {"H97–Cl89": 1.28}, "stiff_vibrations_per_cm": [2970], "bonded_neighbours_Å": {"Cl89": "H97 1.28", "H97": "Cl89 1.28"}, "bader_charges_e": {"Cl89": -0.29, "H97": 0.29}, "homo_lumo_gap_eV": {"r²SCAN+rVV10": 7.77, "HSE06-D3(BJ)": 8.29}}]}, "structures": {"about": "Positions in Å of the reacting groups and the atoms that hold them, with the vacuum along +z. The minima and saddles are r²SCAN+rVV10's. The slab is periodic in its plane, so two bonded atoms may be printed a cell apart.", "the path's start": "La20 11.17 5.51 16.15; La22 11.22 1.06 16.40; Cl89 10.23 3.40 17.89; H97 12.13 3.40 19.02; O98 12.43 1.27 18.64; C99 13.45 1.15 19.34; C100 13.89 -0.26 19.81; F101 14.17 -0.23 21.12; F102 12.93 -1.16 19.61; F103 14.99 -0.63 19.15; C104 14.28 2.21 19.78; C105 13.91 3.52 19.77; C106 14.86 4.62 20.24; F107 16.00 4.11 20.71; F108 15.14 5.44 19.23; F109 14.28 5.33 21.22; O110 12.77 4.04 19.42; H111 15.24 1.97 20.22", "the saddle": "La20 11.25 5.64 16.29; La22 11.19 0.92 16.30; Cl89 8.83 2.81 18.63; H97 9.88 3.57 18.69; O98 11.76 1.65 18.47; C99 12.44 1.97 19.46; C100 13.32 0.84 20.05; F101 13.65 1.07 21.32; F102 12.70 -0.33 19.97; F103 14.45 0.77 19.33; C104 12.58 3.25 20.03; C105 12.08 4.43 19.51; C106 12.49 5.74 20.19; F107 13.36 5.57 21.18; F108 13.05 6.55 19.27; F109 11.41 6.36 20.68; O110 11.31 4.60 18.50; H111 13.21 3.33 20.90", "the path's end": "La20 11.20 5.63 16.26; La22 11.23 0.92 16.24; Cl89 7.94 2.62 19.44; H97 7.93 1.99 18.32; O98 11.08 1.82 18.38; C99 11.45 2.03 19.57; C100 11.81 0.76 20.36; F101 12.45 1.03 21.51; F102 10.70 0.08 20.66; F103 12.61 -0.02 19.62; C104 11.58 3.26 20.21; C105 11.39 4.48 19.58; C106 11.67 5.76 20.39; F107 12.26 5.51 21.57; F108 12.49 6.56 19.69; F109 10.53 6.41 20.63; O110 11.02 4.69 18.39; H111 11.92 3.26 21.23"}, "run_times": ["search for a molecule's low forms with the learned potential OrbMol-v2, 2 runs (2 to 15 atoms): 9 to 82 s each on 8 vCPUs (AMD EPYC).", "search for the step's paths with the learned potential PET-MAD and D3(BJ) (111 atoms): 4,818 s on 16 vCPUs (AMD EPYC).", "r²SCAN+rVV10 relaxation, with the learned potential PET-MAD choosing the steps, 11 runs (96 to 111 atoms): 42 to 880 s each on 16 vCPUs (AMD EPYC, Intel Xeon).", "r²SCAN+rVV10 single point, with a search for lower electronic states, 15 runs (96 to 111 atoms): 80 to 504 s each on 16 vCPUs (AMD EPYC, AMD EPYC 9755, Intel Xeon, Intel Xeon 6975P-C, Intel Xeon Platinum 8124M, Intel Xeon Platinum 8488C).", "r²SCAN+rVV10 relaxation of a molecule in the DFT code, with the learned potential PET-MAD choosing the steps, 3 runs (2 to 15 atoms): 12 to 44 s each on 8 vCPUs (AMD EPYC).", "r²SCAN+rVV10 single point of a molecule in the DFT code, with a search for lower electronic states, 4 runs (2 to 15 atoms): 17 to 38 s each on 8 vCPUs (AMD EPYC).", "r²SCAN+rVV10 search for saddles and their ends in the DFT code, with the learned potential PET-MAD choosing the steps (111 atoms): 9,515 s on 16 vCPUs (Intel Xeon).", "rev-vdW-DF2 single point of a molecule in the DFT code, with a search for lower electronic states, 3 runs (2 to 15 atoms): 13 to 22 s each on 8 vCPUs (AMD EPYC).", "RPBE single point of a molecule in the DFT code, with a search for lower electronic states, 3 runs (2 to 15 atoms): 6 to 12 s each on 8 vCPUs (AMD EPYC).", "HSE06-D3(BJ) single point of a molecule in the DFT code, with a search for lower electronic states, 2 runs (15 atoms): 17 to 19 s each on one H200.", "ωB97M-V single point of a molecule in the DFT code, with a search for lower electronic states, 2 runs (15 atoms): 18 to 22 s each on one H200.", "HSE06-D3(BJ) single point of a molecule in the DFT code, with a search for lower electronic states, 2 runs (2 atoms): 16 to 17 s each on 8 vCPUs (AMD EPYC).", "ωB97M-V single point of a molecule in the DFT code, with a search for lower electronic states, 2 runs (2 atoms): 60 to 66 s each on 8 vCPUs (AMD EPYC, Intel Xeon).", "rev-vdW-DF2 single point, with a search for lower electronic states, 3 runs (96 to 109 atoms): 66 to 179 s each on 16 vCPUs (AMD EPYC, Intel Xeon, Intel Xeon 6975P-C).", "RPBE single point, with a search for lower electronic states, 3 runs (96 to 109 atoms): 40 to 91 s each on 16 vCPUs (AMD EPYC, Intel Xeon 6975P-C).", "HSE06-D3(BJ) single point, with a search for lower electronic states, 2 runs (96 to 109 atoms): 19 to 21 s each on one H100.", "ωB97M-V single point, with a search for lower electronic states, 3 runs (96 to 109 atoms): 44 to 63 s each on one H100.", "rev-vdW-DF2 single points on 4 structures in the DFT code, with a search for lower electronic states (111 atoms): 360 s on 16 vCPUs (AMD EPYC).", "RPBE single points on 4 structures in the DFT code, with a search for lower electronic states (111 atoms): 599 s on 16 vCPUs (Intel Xeon 6975P-C).", "HSE06-D3(BJ) single points on 4 structures in the DFT code, with a search for lower electronic states (111 atoms): 120 s on one H100.", "ωB97M-V single points on 4 structures in the DFT code, with a search for lower electronic states (111 atoms): 259 s on one H100.", "r²SCAN+rVV10 force constants by finite differences in the DFT code, 5 runs (96 to 111 atoms): 248 to 3,245 s each on 16 vCPUs (AMD EPYC, Intel Xeon 6975P-C).", "r²SCAN+rVV10 force constants by finite differences in the DFT code, 2 runs (2 to 15 atoms): 21 to 638 s each on 8 vCPUs (AMD EPYC).", "search for bound states with the learned potential PET-MAD and D3(BJ) (111 atoms): 216 s on 16 vCPUs (Intel Xeon).", "HSE06-D3(BJ) single point, with a search for lower electronic states (96 atoms): 18 s on one H200.", "search for low forms with the learned potential PET-MAD and D3(BJ) (109 atoms): 1,146 s on 16 vCPUs (AMD EPYC).", "r²SCAN+rVV10 relaxation of a molecule in the DFT code, with the learned potential OrbMol-v2 choosing the steps, 2 runs (2 to 15 atoms): 13 to 27 s each on 16 vCPUs (AMD EPYC).", "r²SCAN+rVV10 single point of a molecule in the DFT code, with a search for lower electronic states (15 atoms): 29 s on 16 vCPUs (AMD EPYC).", "rev-vdW-DF2 single point of a molecule in the DFT code, with a search for lower electronic states (15 atoms): 20 s on 16 vCPUs (AMD EPYC).", "RPBE single point of a molecule in the DFT code, with a search for lower electronic states (15 atoms): 13 s on 16 vCPUs (AMD EPYC)."]}